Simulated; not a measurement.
{"formula": "Tl2PbPaBr8", "space_group": "P2/m", "property": "effective masses", "method": {"name": "r²SCAN+rVV10 without spin–orbit coupling or phonons, as the bare bands' conductivity masses, averaged over each edge's carriers at 300 K", "program": "The DFT code and BoltzTraP2 26.3.1"}, "notes": ["A carrier's mass is the harmonic mean over directions.", "The distance to the next band is the least at one k-point, among the states within 0.1 eV of the edge.", "A density-of-states mass is that of one band with both spins which would hold as many carriers.", "The moments are held in their order, which a real crystal may have lost at 300 K. Another order, even of nearly the same energy, can halve or double a heavy mass.", "Values are capped at 50 mₑ. A heavier mass is only rough, and the interpolation's noise can make it far too light.", "In reality an actinide's 5f bands are much changed by spin–orbit coupling and by correlation, which are left out, so the figures for any edge that is made of them are only a rough guide.", "Coordinates of k are in the reciprocal axes of the conventional cell.", "The remaining notes are on the crystal's structure and ground state.", "Few compounds of Pa have been made, so a missing competing phase is likelier than usual.", "A partly filled 5f shell has several states in r²SCAN, and a calculation can end in one that is up to 0.1 eV per atom above the lowest, with another gap and another ranking of the magnetic orders.", "r²SCAN puts the filled 5f levels of protactinium too high and the empty ones too low, so the real gap may be much wider than r²SCAN's, as it was by 1.5 to 2 eV in our tests of three dioxides.", "With spin–orbit coupling a gap in r²SCAN+rVV10 is usually too narrow, so it needn't be nearer the real one than the gap without.", "r²SCAN+rVV10 can choose the wrong magnetic order, or give one to a crystal that really has none."], "caution": "Some of these results are doubtful; see the notes after them.", "values": {"electron_mass_mₑ": 16, "electron_masses_by_direction_mₑ": {"at 5° from [10−1]": 10, "along b": 17, "at 14° from [101]": 31}, "electron_density_of_states_mass_mₑ": 7.7, "effective_density_of_conduction_states_at_300_K_per_cm3": 5.3e+20, "conduction_bottom_at": "zone-boundary point k = (0.5, 0, 0.5)", "distance_to_the_next_conduction_band_of_its_spin_eV": 0.0, "distance_to_the_conduction_bottom_of_the_other_spin_eV": 0.34, "hole_mass_mₑ": "over 50", "hole_masses_by_direction_mₑ": {"along a": "over 50", "along b": "over 50", "along c": "over 50"}, "hole_density_of_states_mass_mₑ": 16, "effective_density_of_valence_states_at_300_K_per_cm3": 1.6e+21, "valence_top_at": "zone-boundary point k = (0, 0.5, 0.5)", "distance_to_the_next_valence_band_of_its_spin_eV": 1.16, "distance_to_the_valence_top_of_the_other_spin_eV": 1.17}, "structure": {"cell": {"a": 6.636, "b": 8.864, "c": 7.791, "beta": 89.76}, "sites": [["Tl", "2i", 0, 0.2454, 0], ["Pb", "1g", 0.5, 0, 0.5], ["Pa", "1h", 0.5, 0.5, 0.5], ["Br", "2m", 0.2614, 0, 0.1811], ["Br", "2n", 0.2992, 0.5, 0.1906], ["Br", "4o", 0.2456, 0.2683, 0.6256]], "relaxed_in": "r²SCAN+rVV10", "starting_structure": "a calculated one from the Alexandria database"}, "ground_state": {"method": "r²SCAN+rVV10", "program": "dft", "energy_above_hull_meV_per_atom": 79, "magnetic_order": "ferromagnetic", "kind_of_order_is_decided_in_this_method": false}, "notes_on_the_results": {"notes": ["Holes, whose edge lies at the zone-boundary point k = (0, 0.5, 0.5): 470 mₑ along a, 2800 along b and 6700 along c, with a harmonic mean of 1100. Their density-of-states mass, that of one band with both spins which would hold as many carriers as all their valleys do, is 16.2 mₑ. At the edge's own wavevector, the next band of its spin lies 1.49 eV lower. Among the states within 0.1 eV of the edge, that vertical distance falls to about 1.16 eV. The other spin's edge lies about 1.17 eV lower.", "HSE06 puts the conduction bottom at zone-boundary point k = (0.5, 0, 0), so the electrons' masses may differ from these.", "HSE06 puts the valence top at zone-boundary point k = (0.5, 0, 0), so the holes' masses may differ from these.", "The gap of these bands, 1.19 eV, is well under HSE06's, 3.21, so their edges may be other states than the real ones, or have other shapes.", "The remaining notes are on the crystal's structure and ground state.", "The ground state's moments on protactinium are the spins alone, without the orbital moments that spin–orbit coupling brings. The real moments on protactinium, and their order, may be quite different, or they may vanish.", "The magnetic order is undecided, since the lowest states are too close to rank with confidence."], "on_the_method": {"known_error": "We have no test on magnets or on bands as narrow as its electrons' and holes', whose masses depend strongly on the functional, and whose real carriers often hop as small polarons."}}, "run_times": {"this_property": ["r²SCAN+rVV10 single point with band energies, 4 runs (12 atoms, 90 k-points, spin-polarised): from 19 s (bands at 40 k-points) to 1.8 min (bands at 320 k-points) on 16 vCPUs (Intel Xeon), summing to 3.9 min.", "BoltzTraP2, band interpolation and Boltzmann transport (12 atoms, 10 bands, 215 irreducible k-points): 4 s on 4 vCPUs (AMD EPYC).", "Together these used 62 vCPU-minutes."]}}